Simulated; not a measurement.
{"formula": "Sr3Cr2MoO9", "space_group": "P-3m1", "property": "band gap and magnetic moments under pressure", "method": {"name": "r²SCAN+U (U = 1 eV on Cr and 2.7 eV on Mo), from cells of slightly less and more volume with the shape and atoms relaxed, at 0 K", "program": "dft", "known_error": "In our tests of r²SCAN on nine mostly stiff crystals without moments, the gap's dE/d ln V was on average 1.0 eV from the measured one and its dE/dP 7 meV per GPa, though a soft crystal's error per GPa can be many times that, and those tests say nothing of a magnet's slopes."}, "notes": ["The remaining notes are on the crystal's structure and ground state.", "In our tests on oxides, the gap in r²SCAN with a U missed measured ones by 0.5 eV on average, and was about as often too wide as too narrow.", "r²SCAN+U can choose the wrong magnetic order, or give one to a crystal that really has none."], "structure": {"cell": {"a": 5.507, "c": 6.773}, "sites": [["Sr", "1a", 0, 0, 0], ["Sr", "2d", "1/3", "2/3", 0.3117], ["Cr", "2d", "1/3", "2/3", 0.8397], ["Mo", "1b", 0, 0, 0.5], ["O", "3e", 0.5, 0, 0], ["O", "6i", 0.1638, 0.8362, 0.6627]], "relaxed_in": "r²SCAN+U (U = 1 eV on Cr and 2.7 eV on Mo)", "starting_structure": "a calculated one from the Alexandria database"}, "values": {"gap_slope_with_pressure_meV_per_GPa": -17.7, "gap_slope_with_log_volume_eV": 3.0, "least_direct_gap_slope_with_log_volume_eV": 2.71, "log_moment_slope_with_log_volume": 0.36, "hydrostatic_bulk_modulus_GPa": 170}, "ground_state": {"method": "r²SCAN+U", "program": "dft", "energy_above_hull_meV_per_atom": 0, "band_gap_eV": 1.44, "magnetic_order": "antiferromagnetic"}, "notes_on_the_results": {"notes": ["With 2% less and more volume (steps of 0.02 in ln V), and the shape and atoms relaxed, in the same magnetic order, the pressure changes by +3.56 and −3.25 GPa, which is a bulk modulus of 170 GPa. Each 1% of volume changes a by 0.33% and c by 0.33%.", "The r²SCAN+U gap changes by −59 meV when squeezed and by +61 meV when stretched, so dE/d ln V is 3.00 eV and dE/dP is −17.7 meV per GPa.", "The least direct gap changes by −53 meV when squeezed and by +56 meV when stretched, so its dE/d ln V is 2.71 eV and its dE/dP is −16.0 meV per GPa.", "The integral of the spin density's size, which is 0.39 μB per atom, changes by −0.74% when squeezed and by +0.71% when stretched, so d ln m/d ln V is 0.36."]}, "run_times": {"this_property": ["r²SCAN+U relaxation in a fixed cell, 5 runs (15 atoms, 288 k-points, spin-polarised): from 14 s (3 steps) to 36 s (5 steps) on 16 vCPUs (AMD EPYC), summing to 2.0 min.", "r²SCAN+U single point with band energies, 3 runs (15 atoms, 288 k-points, bands at 44 k-points, spin-polarised): 17 to 20 s each on 16 vCPUs (AMD EPYC), summing to 56 s.", "Together these used 47 vCPU-minutes."]}}